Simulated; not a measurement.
{"formula": "TiV3Ga2", "space_group": "C2/m", "property": "plasma frequency and Fermi velocity", "method": {"name": "r²SCAN", "program": "The DFT code and BoltzTraP2 26.3.1", "known_error": "In our tests on 28 metals, its plasma frequencies missed the measured ones by 13% in the median and were mostly too high, most of all in the magnets Fe and FeSn, at 1.7 and 2.6 times the measured."}, "notes": ["BoltzTraP2 interpolated the bands from 1221 irreducible k-points. The sums over the Fermi surface are at 300 K, without spin–orbit coupling. The plasma frequency is Drude's, unscreened. All electrons are taken to have one mean free path λ, which isn't calculated. Correlations that make electrons heavier are left out.", "These are the figures of the magnetic order that is given, and can change much with that order.", "The remaining notes are on the crystal's structure and ground state.", "r²SCAN can give a metal moments that are too large, or that the real one lacks, and can choose the wrong order."], "structure": {"cell": {"a": 12.685, "b": 4.225, "c": 8.751, "beta": 132}, "sites": [["Ti", "4i", 0.0887, 0, 0.4637], ["V", "4i", 0.0755, 0, 0.9389], ["V", "4i", 0.2618, 0, 0.8744], ["V", "4i", 0.4182, 0, 0.7858], ["Ga", "4i", 0.2324, 0, 0.3353], ["Ga", "4i", 0.4039, 0, 0.2691]], "relaxed_in": "r²SCAN", "starting_structure": "a calculated one from the Alexandria database"}, "values": {"plasma_frequency_eV": 1.51, "rms_fermi_velocity_1e5_m_per_s": 1.59, "resistivity_times_mean_free_path_1e-16_ohm_m2": 36.9, "lowest_plasma_frequency_eV": 1.29, "highest_plasma_frequency_eV": 1.68, "resistivity_times_mean_free_path_along_best_axis_1e-16_ohm_m2": 31.7, "resistivity_times_mean_free_path_along_worst_axis_1e-16_ohm_m2": 47.7}, "ground_state": {"method": "r²SCAN", "program": "dft", "energy_above_hull_meV_per_atom": 88, "magnetic_order": "antiferromagnetic"}, "notes_on_the_results": {"notes": ["The plasma frequency is 1.68 eV along b, 1.52 at 10° from a and 1.29 at 10° from the normal to the ab plane, with a root mean square of 1.51. On their own k-mesh, these sums have 0.50 states per eV and atom at the Fermi level.", "The resistivity times λ is 31.7 × 10⁻¹⁶ Ω m² along b, 34.8 at 12° from a and 47.7 at 12° from the normal to the ab plane, with a harmonic mean of 36.9."]}, "run_times": {"this_property": ["r²SCAN single point with band energies, 9 runs (24 atoms, 320 k-points, spin-polarised): from 57 s (bands at 65 k-points) to 5.3 min (bands at 320 k-points) on 16 vCPUs, summing to 29 min.", "BoltzTraP2, band interpolation and Boltzmann transport, 4 runs (24 atoms, 20 bands): from 4 s (65 irreducible k-points) to 9 s (1,221 irreducible k-points) on 4 vCPUs (Intel Xeon), summing to 23 s.", "Together these used 7.8 vCPU-hours."]}}